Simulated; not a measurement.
{"formula": "PbHfV2O8", "space_group": "P-3m1", "property": "relaxed structure and formation energy", "method": {"name": "r²SCAN", "program": "dft", "known_error": "On oxides and halides in our tests, it missed measured formation enthalpies by 0.07 eV per atom and volumes by 1% on average. Its competing phases and elements may have used any of our builds. Put on one zero, their energies agreed within 0.13 meV per atom in nine of ten, but about one magnetic run in fifty ended in another state."}, "notes": ["A learned potential took the relaxation's first steps, and DFT finished it. No distortion of lower symmetry was looked for, except any that an order of spins or orbitals brings, so the crystal may be unstable against one.", "The values with spin–orbit coupling rest on a further run, with no atom moved. All the others leave it out. In our tests on four compounds of Pb, formation energies lay 0.12 eV per atom below measured enthalpies on average without the coupling, and 0.03 below with it.", "The hull is built from a list of measured and predicted phases of these elements, in the same method. Most of those were relaxed by a learned potential and then loosely by DFT, which in a few left the potential's cell as it was.", "In our tests the cohesive energies of 22 transition metals missed by 0.4 eV per atom on average, and a compound carries its elements' errors in proportion.", "Without spin–orbit coupling, which lowers free atoms of Tl, Pb, Bi and Po, the cohesive energy is too high.", "A label such as O1 counts that element's sites, in the structure's order.", "The formation energy is relative to fcc Pb, hcp Hf, bcc V and O₂ molecules.", "Our list of phases has no other structure of this formula, so none was compared.", "In our tests on thirteen oxides of pentavalent V, the gap in r²SCAN was from 13% narrower than the measured one to 30% wider, and more often wider.", "With spin–orbit coupling a gap in r²SCAN is usually too narrow, so it needn't be nearer the real one than the gap without."], "structure": {"cell": {"a": 5.624, "c": 6.876}, "sites": [["Pb", "1a", 0, 0, 0], ["Hf", "1b", 0, 0, 0.5], ["V", "2d", "1/3", "2/3", 0.231], ["O", "2d", "1/3", "2/3", 0.9941], ["O", "6i", 0.1639, 0.8361, 0.3099]], "relaxed_in": "r²SCAN", "before_relaxation": {"source": "a calculated one from the Alexandria database", "space_group": "P-3m1", "cell": {"a": 5.705, "c": 6.945}, "sites": [["Pb", "1a", 0, 0, 0], ["Hf", "1b", 0, 0, 0.5], ["V", "2d", "1/3", "2/3", 0.2334], ["O", "2d", "1/3", "2/3", 0.9942], ["O", "6i", 0.1629, 0.8371, 0.3122]]}}, "values": {"formation_energy_eV_per_atom": -2.667, "energy_above_hull_meV_per_atom": 29, "cohesive_energy_eV_per_atom": 6.1, "band_gap_eV": 3.55, "gap_is_direct": true, "least_direct_gap_eV": 3.55, "density_g_per_cm3": 5.43, "volume_Å3_per_atom": 15.7, "magnetic_order": "none", "formation_energy_with_spin_orbit_eV_per_atom": -2.635, "band_gap_with_spin_orbit_eV": 3.43, "least_direct_gap_with_spin_orbit_eV": 3.45, "dimensions_of_bonding": 3, "is_polar": false, "nearest_neighbours_Å": {"V–O": 1.63, "Hf–O": 2.06, "Pb–O": 2.66}, "neighbours": {"Pb": "6 O at 2.66 Å", "Hf": "6 O at 2.06 Å [HfO₆ octahedron, angles 84 to 96°]", "V": "4 O (1 at 1.63 and 3 at 1.74 Å) [VO₄ tetrahedron]", "O1": "1 V at 1.63 Å", "O2": "1 V at 1.74 Å, 1 Hf at 2.06 Å (V–O–Hf 159°) and 1 Pb at 2.66 Å"}, "shortest_distances_of_other_pairs_Å": {"Pb–Hf": 3.44, "Pb–V": 3.61, "Hf–V": 3.74}, "lowest_mixture_of_other_formulas": [{"formula": "Pb2V2O7", "space_group": "P2_1/c", "share_of_atoms": 0.458, "formation_energy_eV_per_atom": -2.194, "structure_is_from": "the Materials Project"}, {"formula": "HfV2O7", "space_group": "Pa-3", "share_of_atoms": 0.417, "formation_energy_eV_per_atom": -2.916, "structure_is_from": "the Materials Project"}, {"formula": "HfO2", "space_group": "P2_1/c", "share_of_atoms": 0.125, "formation_energy_eV_per_atom": -3.802, "structure_is_from": "the Materials Project"}], "energy_above_that_mixture_meV_per_atom": 29}, "notes_on_the_results": {"notes": ["Through its 6 O, Pb shares faces with 2 Hf, and corners with 6 V. Through its 6 O, Hf shares faces with 2 Pb, and corners with 6 V. Through its 4 O, V shares corners with 3 Pb and 3 Hf.", "No moments survive from a start with parallel spins.", "The band gap is direct, at Γ. The valence bands are as high at H, to within 0.01 eV. The conduction bands are as low at A, to within 0.01 eV."]}, "run_times": {"relaxation_and_ground_state": ["The learned potential PET-OMat, first guess at the structure, which DFT may not use (12 atoms): 11 s on 4 vCPUs (Intel Xeon).", "r²SCAN single point, 3 runs (12 atoms): from 6 s (36 k-points) to 19 s (4×4×4 k-mesh, spin-polarised) on 4 vCPUs (Intel Xeon), summing to 41 s.", "r²SCAN relaxation (12 atoms, 4×4×4 k-mesh, 5 steps): 15 s on 4 vCPUs (Intel Xeon).", "r²SCAN single point with band energies, 6 runs (12 atoms, 4×4×4 k-mesh): from 9 s (bands at 12 k-points) to 15 s (bands at 39 k-points) on 4 vCPUs (Intel Xeon), summing to 69 s.", "r²SCAN+SOC single point with band energies (12 atoms, 36 k-points, bands at 9 k-points): 19 s on 4 vCPUs (Intel Xeon).", "r²SCAN+SOC single point with band energies (12 atoms, 36 k-points, with a search for the band edges over many further k-points): 11 s on 16 vCPUs (Intel Xeon).", "Together these used 13 vCPU-minutes."]}}